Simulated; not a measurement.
{"formula": "HfTaCu2Si4", "space_group": "P4mm", "property": "orbital make-up of the electronic states", "method": {"name": "r²SCAN, with Löwdin's projections of the states", "program": "our DFT code", "known_error": "In our tests on 61 crystals, our DFT code and VASP agreed within 0.05 eV on a centre and 1 point on a share nine times in ten, but another choice of orbitals often changes a share by 10 to 60% of itself, and typically moves a centre by 0.1 eV, or by 0.3 for an early metal's d and 0.7 for a metal's p."}, "notes": ["Our DFT code projects the states on free atoms' orbitals, made orthogonal by Löwdin's method, and our own script averages over energy, so counts and shares are approximate.", "A shell's centre is the mean energy of the middle 80% of its filled states, over all its element's atoms, and its marks are the means around their 10% and 90% points. Its count includes its share of the bonds, so a formally empty shell has one too.", "Energies are from the Fermi level, and states are counted down to −12 eV, or −17 for Hf 5d, Ta 5d and Si 3p. A shell may have gaps between its marks, so its centre is a mean and needn't be a level. Weight in a distant band can pull a mark far out, and the centre too.", "Densities of states are of both spins, and are converged to about 5%, except beside narrow peaks and in dips. Those at the Fermi level are averaged over about 0.1 eV, so beside a steep edge they take in its tail.", "The rest of the states lies in shells that aren't named, such as most elements' outer s, or in no orbital, as between the atoms. Most metals' empty p shells aren't projected on, so their neighbours' counts and shares take in part of that weight.", "These states are calculated without spin–orbit coupling, which would split Hf 5d and Ta 5d."], "values": {"filled_shells": {"Hf 5d": {"electrons_per_atom": 3.5, "centre_eV": -2.83, "lower_mark_eV": -7.7, "upper_mark_eV": -0.7}, "Ta 5d": {"electrons_per_atom": 4.4, "centre_eV": -3.07, "lower_mark_eV": -7.4, "upper_mark_eV": -0.8}, "Cu 3d": {"electrons_per_atom": 9.7, "centre_eV": -3.96, "lower_mark_eV": -5.3, "upper_mark_eV": -2.5}, "Si 3p": {"electrons_per_atom": 2.9, "centre_eV": -4.0, "lower_mark_eV": -8.3, "upper_mark_eV": -1.3}}, "states_at_the_fermi_level_per_eV_per_atom": 0.15, "mean_states_per_eV_per_atom_in_ranges_from_the_fermi_level": {"−1.5 to 0 eV": 0.38, "−0.3 to 0 eV": 0.18, "0 to 0.3 eV": 0.16, "0 to 1.5 eV": 0.25}, "shares_at_the_fermi_level_percent": {"Si 3p": 33, "Hf 5d": 25, "Ta 5d": 25, "Cu 3d": 7, "the rest": 9}, "states_at_the_fermi_level_per_eV_per_atom_of_its_element": {"Hf 5d": 0.31, "Ta 5d": 0.31, "Cu 3d": 0.041, "Si 3p": 0.1}}, "structure": {"cell": {"a": 3.609, "c": 8.866}, "sites": [["Hf", "1a", 0, 0, 0], ["Ta", "1b", 0.5, 0.5, 0.4609], ["Cu", "2c", 0.5, 0, 0.7273], ["Si", "1a", 0, 0, 0.5503], ["Si", "1b", 0.5, 0.5, 0.9045], ["Si", "2c", 0.5, 0, 0.2369]], "relaxed_in": "r²SCAN", "starting_structure": "a calculated one from the Open Quantum Materials Database"}, "ground_state": {"method": "r²SCAN", "program": "our DFT code", "energy_above_hull_meV_per_atom": 9, "magnetic_order": "none"}, "notes_on_the_results": {"notes": ["Within 1.5 eV of the Fermi level the density of states, per eV and atom and averaged over about 0.1 eV, is highest (0.58) at the lower end of that range. Within 1.5 eV of the Fermi level it is lowest (0.15) at the Fermi level."]}, "run_times": {"this_property": ["Our DFT code, r²SCAN single point with density of states (8 atoms, 400 k-points, 2,592-point k-mesh for the density of states): 20 s on 16 vCPUs (AMD EPYC)."]}}